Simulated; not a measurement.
{"formula": "Sc6Ni5Al", "space_group": "Cmmm", "property": "relaxed structure and formation energy", "method": {"name": "r²SCAN", "program": "dft", "known_error": "On alloys and other crystals with few anions or none in our tests, it missed measured formation enthalpies by 0.05 eV per atom and volumes by 1.5% on average. Its competing phases and elements may have used any of our builds. Put on one zero, their energies agreed within 0.13 meV per atom in nine of ten, but about one magnetic run in fifty ended in another state."}, "notes": ["A learned potential took the relaxation's first steps, and DFT finished it. No distortion of lower symmetry was looked for, except any that an order of spins or orbitals brings, so the crystal may be unstable against one.", "The hull is built from a list of measured and predicted phases of these elements, in the same method. Most of those were relaxed by a learned potential and then loosely by DFT, which in a few left the potential's cell as it was.", "In our tests the cohesive energies of 22 transition metals missed by 0.4 eV per atom on average, and a compound carries its elements' errors in proportion.", "The states at the Fermi level are averaged over about 0.1 eV.", "A label such as Sc1 counts that element's sites, in the structure's order.", "The formation energy is relative to hcp Sc (ferromagnetic in r²SCAN, unlike the real metal; the moments lower that metal by about 40 meV per Sc atom), ferromagnetic fcc Ni and fcc Al.", "Our list of phases has no other structure of this formula, so none was compared."], "values": {"formation_energy_eV_per_atom": -0.447, "energy_above_hull_meV_per_atom": 39, "cohesive_energy_eV_per_atom": 4.7, "band_gap_eV": 0.0, "states_at_fermi_level_per_eV_per_atom": 0.7, "unenhanced_sommerfeld_coefficient_mJ_per_K2_per_mol_of_atoms": 1.64, "density_g_per_cm3": 5.03, "volume_Å3_per_atom": 16.25, "magnetic_order": "none", "dimensions_of_bonding": 3, "is_polar": false, "nearest_neighbours_Å": {"Sc–Ni": 2.65, "Sc–Al": 2.81}, "neighbours": {"Sc1": "6 Ni (2 at 2.65, 2 at 2.71 and 2 at 2.74 Å), 2 Al at 2.81 Å and 6 Sc (1 at 3.01, 4 at 3.24 and 1 at 3.38 Å)", "Sc2": "7 Ni at 2.68 to 2.90 Å, 1 Al at 2.84 Å and 6 Sc (2 at 3.09, 1 at 3.16 and 3 at 3.24 Å)", "Ni1": "8 Sc (4 at 2.71 and 4 at 2.82 Å), 2 Al at 3.20 Å and 4 Ni at 3.21 Å", "Ni2": "8 Sc (2 at 2.68, 2 at 2.74 and 4 at 2.75 Å) and 6 Ni (2 at 3.15, 2 at 3.20 and 2 at 3.21 Å)", "Ni3": "8 Sc (2 at 2.65, 4 at 2.79 and 2 at 2.90 Å), 2 Al at 3.04 Å and 2 Ni at 3.20 Å", "Al": "8 Sc (4 at 2.81 and 4 at 2.84 Å) and 6 Ni (4 at 3.04 and 2 at 3.20 Å)"}, "lowest_mixture_of_other_formulas": [{"formula": "ScNi", "space_group": "Pm-3m", "share_of_atoms": 0.5, "formation_energy_eV_per_atom": -0.466, "structure_is_from": "the Materials Project"}, {"formula": "Sc2Ni2Al", "space_group": "Immm", "share_of_atoms": 0.312, "formation_energy_eV_per_atom": -0.59, "structure_is_by_analogy": true}, {"formula": "Sc6Ni2Al", "space_group": "Immm", "share_of_atoms": 0.188, "formation_energy_eV_per_atom": -0.366, "structure_is_from": "Alexandria"}], "energy_above_that_mixture_meV_per_atom": 39}, "structure": {"cell": {"a": 4.497, "b": 13.568, "c": 6.391}, "sites": [["Sc", "4k", 0, 0, 0.2355], ["Sc", "8n", 0, 0.3279, 0.2469], ["Ni", "2b", 0.5, 0, 0], ["Ni", "4i", 0, 0.1685, 0], ["Ni", "4j", 0, 0.1503, 0.5], ["Al", "2c", 0.5, 0, 0.5]], "relaxed_in": "r²SCAN", "before_relaxation": {"source": "a calculated one from the Alexandria database", "space_group": "Cmmm", "cell": {"a": 4.53, "b": 13.705, "c": 6.396}, "sites": [["Sc", "4k", 0, 0, 0.2362], ["Sc", "8n", 0, 0.3283, 0.2469], ["Ni", "2b", 0.5, 0, 0], ["Ni", "4i", 0, 0.1685, 0], ["Ni", "4j", 0, 0.1511, 0.5], ["Al", "2c", 0.5, 0, 0.5]]}}, "notes_on_the_results": {"notes": ["The relaxed crystal is itself among the listed phases, one from Alexandria.", "No lower state came from starting with parallel or opposed spins."]}, "run_times": {"relaxation_and_ground_state": ["The learned potential PET-OMat, first guess at the structure, which DFT may not use (12 atoms): 7 s on 4 vCPUs (Intel Xeon).", "r²SCAN single point, 10 runs (12 atoms): from 16 s (162 k-points, light settings) to 55 s (162 k-points, spin-polarised, light settings) on 4 vCPUs (AMD EPYC), summing to 4.9 min.", "r²SCAN single point (12 atoms, 480 k-points): 13 s on 16 vCPUs (AMD EPYC).", "r²SCAN relaxation, 2 runs (12 atoms, 4 steps): 10 s (192 k-points) and 18 s (480 k-points) on 16 vCPUs (AMD EPYC).", "r²SCAN single point with band energies (12 atoms, 216 k-points, bands at 214 k-points): 13 s on 16 vCPUs (AMD EPYC).", "Together these used 34 vCPU-minutes."]}}